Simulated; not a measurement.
{"formula": "VMoO5", "space_group": "Cm", "property": "Bader charges", "method": {"name": "r²SCAN+U (U = 1 eV on V and 2.7 eV on Mo), with Bader's analysis of the density", "program": "our DFT code", "known_error": "In our tests on over 100 crystals, our DFT code's and VASP's mean charges of an element differed by 0.01 e in the median, and by about 0.3 e at most, in perchlorates, where our DFT code's match a calculation with all the electrons."}, "notes": ["Sites are numbered by element in the order of the structure's list, and are given only where an element's atoms differ by 0.05 e or more.", "A Bader charge is not an oxidation state: in a salt it's usually smaller, and in an alloy it also counts how the atoms share the space.", "Our own script averages the atoms' charges, and gives any maximum of the density on a bond between two like atoms of a non-metal or metalloid to those atoms.", "The remaining notes are on the crystal's structure and ground state.", "r²SCAN+U can choose the wrong magnetic order, or give one to a crystal that really has none.", "A U can give moments to a compound with one d electron that really has none, as it does the metal SrVO₃, and VO₂, whose ions really pair."], "caution": "The crystal's structure or ground state is in some doubt; see the notes after the results.", "structure": {"cell": {"a": 9.396, "b": 3.748, "c": 6.48, "beta": 131.94}, "sites": [["V", "2a", 0, 0, 0], ["Mo", "2a", 0.1272, 0, 0.675], ["O", "2a", 0.0494, 0, 0.3445], ["O", "2a", 0.2147, 0, 0.1134], ["O", "2a", 0.4149, 0, 0.9339], ["O", "2a", 0.6853, 0, 0.7521], ["O", "2a", 0.916, 0, 0.619]], "relaxed_in": "r²SCAN+U (U = 1 eV on V and 2.7 eV on Mo)", "starting_structure": "a calculated one from the Materials Project"}, "values": {"mean_charges_e": {"V": 2.19, "Mo": 2.88, "O": -1.01}, "charges_of_unlike_sites_e": {"O1": -0.95, "O2": -0.88, "O3": -1.16, "O4": -1.14, "O5": -0.94}, "mean_basin_volumes_Å3": {"V": 7.3, "Mo": 8.9, "O": 13.7}}, "ground_state": {"method": "r²SCAN+U", "program": "our DFT code", "energy_above_hull_meV_per_atom": 64, "magnetic_order": "antiferromagnetic"}, "notes_on_the_results": {"notes": ["The remaining notes are on the crystal's structure and ground state.", "The crystal lies 64 meV per atom above another structure of this formula, one from our own calculations in space group P4/n.", "Another structure of this formula, one from the Materials Project in space group P4/n, lies 45 meV per atom below the crystal."]}, "run_times": {"this_property": ["Our DFT code, r²SCAN+U single point with Bader charges (14 atoms, 270 k-points, spin-polarised): 42 s on 16 vCPUs (AMD EPYC)."]}}